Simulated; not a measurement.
{"formula": "Sc4Ni2C5", "space_group": "Pmm2", "property": "relaxed structure and formation energy", "method": {"name": "r²SCAN", "program": "dft", "known_error": "On alloys and other crystals with few anions or none in our tests, it missed measured formation enthalpies by 0.05 eV per atom and volumes by 1.5% on average. Its competing phases and elements may have used any of our builds. Put on one zero, their energies agreed within 0.13 meV per atom in nine of ten, but about one magnetic run in fifty ended in another state."}, "notes": ["A learned potential took the relaxation's first steps, and DFT finished it. No distortion of lower symmetry was looked for, except any that an order of spins or orbitals brings, so the crystal may be unstable against one.", "The hull is built from a list of measured and predicted phases of these elements, in the same method. Most of those were relaxed by a learned potential and then loosely by DFT, which in a few left the potential's cell as it was.", "In our tests the cohesive energies of 22 transition metals missed by 0.4 eV per atom on average, and a compound carries its elements' errors in proportion.", "The states at the Fermi level are averaged over about 0.1 eV.", "A label such as Sc1 counts that element's sites, in the structure's order.", "The formation energy is relative to hcp Sc (ferromagnetic in r²SCAN, unlike the real metal; the moments lower that metal by about 40 meV per Sc atom), ferromagnetic fcc Ni and graphite.", "Our list of phases has no other structure of this formula, so none was compared."], "values": {"formation_energy_eV_per_atom": -0.539, "energy_above_hull_meV_per_atom": 0, "cohesive_energy_eV_per_atom": 6.31, "band_gap_eV": 0.0, "states_at_fermi_level_per_eV_per_atom": 0.21, "unenhanced_sommerfeld_coefficient_mJ_per_K2_per_mol_of_atoms": 0.5, "density_g_per_cm3": 4.57, "volume_Å3_per_atom": 11.8, "magnetic_order": "none", "dimensions_of_bonding": 3, "is_polar": true, "nearest_neighbours_Å": {"C–C": 1.39, "Ni–C": 1.87, "Sc–C": 2.17}, "neighbours": {"Sc1": "4 C at 2.49 Å, 8 Ni (4 at 2.71 and 4 at 2.78 Å) and 4 Sc (2 at 3.34 and 2 at 3.45 Å)", "Sc2": "6 C (2 at 2.42, 2 at 2.44 and 2 at 2.46 Å) and 12 Sc (8 at 3.26, 2 at 3.34 and 2 at 3.56 Å) [ScC₆ octahedron, angles 86 to 94°]", "Sc3": "7 C (1 at 2.17 and 6 at 2.44 to 2.46 Å), 2 Ni at 2.74 Å and 9 Sc at 3.26 to 3.56 Å", "Ni": "3 C (1 at 1.87, 1 at 1.88 and 1 at 2.05 Å), 1 Ni at 2.53 Å and 6 Sc (2 at 2.71, 2 at 2.74 and 2 at 2.78 Å)", "C1": "6 Sc (2 at 2.17, 2 at 2.42 and 2 at 2.46 Å)", "C2": "1 C at 1.39 Å, 2 Ni at 1.87 and 1.88 Å and 4 Sc (2 at 2.44 and 2 at 2.49 Å)", "C3": "1 C at 1.39 Å, 1 Ni at 2.05 Å (C–C–Ni 63°) and 5 Sc (1 at 2.44, 2 at 2.45 and 2 at 2.46 Å)"}, "lowest_mixture_of_other_formulas": [{"formula": "Sc3NiC4", "space_group": "Immm", "share_of_atoms": 0.909, "formation_energy_eV_per_atom": -0.543, "structure_is_from": "the Materials Project"}, {"formula": "ScNi3", "space_group": "R-3m", "share_of_atoms": 0.091, "formation_energy_eV_per_atom": -0.401, "structure_is_by_analogy": true}], "energy_above_that_mixture_meV_per_atom": -9}, "structure": {"cell": {"a": 3.336, "b": 10.942, "c": 3.556}, "sites": [["Sc", "1a", 0, 0, 0], ["Sc", "1d", 0.5, 0.5, 0.2257], ["Sc", "2g", 0, 0.3021, 0.7245], ["Ni", "2h", 0.5, 0.1155, 0.5156], ["C", "1b", 0, 0.5, 0.7323], ["C", "2h", 0.5, 0.1694, 0.0147], ["C", "2h", 0.5, 0.2767, 0.2221]], "relaxed_in": "r²SCAN", "before_relaxation": {"source": "a calculated one, made by putting other elements into a structure from the Materials Project or the Crystallography Open Database and relaxing it with the learned potential PET-OMat", "space_group": "Pmm2", "cell": {"a": 3.336, "b": 10.969, "c": 3.584}, "sites": [["Sc", "1a", 0, 0, 0], ["Sc", "1d", 0.5, 0.5, 0.2228], ["Sc", "2g", 0, 0.302, 0.7155], ["Ni", "2h", 0.5, 0.115, 0.512], ["C", "1b", 0, 0.5, 0.7278], ["C", "2h", 0.5, 0.1697, 0.0114], ["C", "2h", 0.5, 0.277, 0.2183]]}}, "notes_on_the_results": {"notes": ["Through its 4 C, Sc1 shares edges with 4 Sc, and corners with 4 Sc (Sc–C–Sc 153°) and 8 Ni. Through its 6 C, Sc2 shares edges with 12 Sc, and corners with 4 Sc (Sc–C–Sc 179°) and 2 Ni. Through its 7 C, Sc3 shares faces with 2 Sc, edges with 7 Sc and 4 Ni, and corners with 7 Sc. Through its 3 C, Ni shares edges with 4 Sc, and corners with 5 Sc and 2 Ni (Ni–C–Ni 143°).", "The relaxed crystal is itself among the listed phases, one built by analogy with a form of Lu₄Ni₂C₅.", "No lower state came from starting with parallel spins.", "Its electrons could fill whole bands, but these overlap the next by at least 1.91 eV."]}, "run_times": {"relaxation_and_ground_state": ["The learned potential PET-OMat, first guess at the structure, which DFT may not use (11 atoms): 11 s on 4 vCPUs (AMD EPYC).", "r²SCAN single point, 5 runs (11 atoms): from 11 s (80 k-points, spin-polarised) to 28 s (660 k-points) on 4 vCPUs (AMD EPYC), summing to 95 s.", "r²SCAN relaxation (11 atoms, 324 k-points, 6 steps): 14 s on 16 vCPUs (AMD EPYC).", "r²SCAN single point with band energies (11 atoms, 360 k-points, bands at 302 k-points): 12 s on 16 vCPUs (AMD EPYC).", "Together these used 14 vCPU-minutes."]}}